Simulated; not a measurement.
{"formula": "LiCuU2O2Se2", "space_group": "P-4m2", "property": "band gap", "method": {"name": "HSE06, without phonons or spin–orbit coupling", "program": "dft", "known_error": "We have no test on such magnets, and in our tests on four magnetic dioxides of actinides HSE06 missed the measured gap by 0.3 eV on average."}, "notes": ["Whether the gap is direct is judged in the zone of the magnetic cell, which is 4 times as large as the crystal's primitive cell and folds its bands.", "Spin–orbit coupling, which is left out, splits a partly filled f shell, and may change this gap markedly.", "The remaining notes are on the crystal's structure and ground state.", "A partly filled 5f shell has several states in r²SCAN, and a calculation can end in one that is up to 0.1 eV per atom above the lowest, with another gap and another ranking of the magnetic orders.", "The ground state's moments on uranium are the spins alone, without the orbital moments that spin–orbit coupling brings. The real moments on uranium, and their order, may be quite different, or they may vanish.", "r²SCAN puts the filled 5f levels of uranium too high and the empty ones too low, so the real gap may be much wider than r²SCAN's.", "r²SCAN can choose the wrong magnetic order, or give one to a crystal that really has none."], "caution": "The crystal's structure or ground state is in some doubt; see the notes after the results.", "values": {"band_gap_eV": 1.38, "gap_type": "indirect", "least_direct_gap_eV": 1.44, "band_gap_with_spin_orbit_eV": null}, "structure": {"cell": {"a": 3.971, "c": 8.787}, "sites": [["Li", "1a", 0, 0, 0], ["Cu", "1b", 0.5, 0.5, 0], ["U", "2g", 0, 0.5, 0.3553], ["O", "1c", 0.5, 0.5, 0.5], ["O", "1d", 0, 0, 0.5], ["Se", "2g", 0, 0.5, 0.8273]], "relaxed_in": "r²SCAN", "starting_structure": "a calculated one from the Open Quantum Materials Database"}, "ground_state": {"method": "r²SCAN", "program": "dft", "energy_above_hull_meV_per_atom": 123, "band_gap_eV": 0.78, "band_gap_with_spin_orbit_eV": 0.64, "magnetic_order": "antiferromagnetic"}, "notes_on_the_results": {"notes": ["HSE06 with spin–orbit coupling isn't set up here for magnets. The change that the coupling makes in r²SCAN would leave a gap of 1.25 eV, but what it does to this partly filled shell there needn't hold in HSE06.", "The remaining notes are on the crystal's structure and ground state.", "The ground state's band edges weren't searched for again with spin–orbit coupling, so its gap with that may be too wide."]}, "run_times": {"this_property": ["HSE06 single point with band energies, 2 runs (32 atoms, 3×3×3 k-mesh, bands at 8 k-points, spin-polarised): 25 to 29 min each on 32 vCPUs (Intel Xeon).", "PBEsol+U single point, 2 runs (32 atoms, 4 k-points, spin-polarised): 50 s to 13 min each on 4 vCPUs (Intel Xeon).", "PBEsol+U search for the lowest filling of the orbitals (32 atoms, 4 k-points, spin-polarised, light settings): 2.4 min on 4 vCPUs (Intel Xeon).", "Together these used 30 vCPU-hours."]}}